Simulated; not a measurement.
{"formula": "Nd2O2S", "space_group": "P-3m1", "property": "refractive index and optical absorption", "method": {"name": "r²SCAN by independent particles, moved to HSE06's gap, without excitons, local fields, phonons or spin–orbit coupling", "program": "our DFT code"}, "notes": ["The 4f electrons of Nd are held in the core, so every transition from or to them is missing, and the real crystal can absorb light below these onsets.", "The onsets share the error of HSE06's gap. In our tests on six semiconductors with 4f electrons in the core, HSE06's gap was narrower than the measured one, mostly an edge of absorption, by 0.35 eV on average and by up to 0.6.", "The remaining notes are on the crystal's structure and ground state.", "Nd is calculated as trivalent, with its 4f electrons held in the core, so their moment and levels are left out. Its PAW file is pslibrary's, regenerated with an added f projector that was set by agreement with VASP.", "The gap in r²SCAN is usually too narrow, but the 4f levels that are left out, above all Pr's and Tb's, can really lie inside a wide gap, and make the real one narrower still."], "structure": {"cell": {"a": 3.971, "c": 6.836}, "sites": [["Nd", "2d", "1/3", "2/3", 0.2808], ["O", "2d", "1/3", "2/3", 0.629], ["S", "1a", 0, 0, 0]], "relaxed_in": "r²SCAN", "starting_structure": "a measured one from the Crystallography Open Database"}, "values": {"refractive_index_at_long_wavelengths": 2.18, "electronic_permittivity": 4.76, "refractive_index_at_589_nm": 2.24, "birefringence_at_long_wavelengths": 0.002, "birefringence_at_589_nm": 0.0, "abbe_number": 27, "onset_of_direct_absorption_at_1_per_μm_eV": 4.75, "onset_above_band_gap_eV": 0.82, "onset_of_direct_absorption_at_10_per_μm_eV": 5.11, "direct_absorption_at_589_nm_per_μm": 0, "efficiency_of_an_ideal_solar_cell_0.5_μm_thick_by_direct_absorption_percent": 0.0}, "measured": ["The measured optical gap is 4.28 eV, at an unstated temperature, taken here to be of the form with space group P-3m1 (Osseni et al., Journal of Solid State Chemistry, 2022). The calculation holds the 4f electrons of Nd in the core, and so leaves out their levels, which may set a measured gap.", "A measured optical gap includes the effect of vibrations, which usually narrow it, by as much as 1 eV in the widest gaps. The exciton's binding lowers it too, and only some calculations include that. It can lie above a calculated one where the gap is indirect or forbidden, or where it is read from a Tauc plot, which depends on the kind of transition that is assumed."], "ground_state": {"method": "r²SCAN", "program": "our DFT code", "energy_above_hull_meV_per_atom": 0, "magnetic_order_without_4f_moments": "none"}, "notes_on_the_results": {"notes": ["Every transition is moved up by 0.64 eV, which makes the least direct gap 4.49 eV, as in HSE06. The band gap in HSE06 is 3.93 eV, and without phonons nothing is absorbed between the two.", "The transition across r²SCAN's least direct gap, at Γ, is weak: its Kane energy 2|p|²/m is 0.08 eV, as a mean over polarisations (0.13 across c and 0.00 along c). That is summed over the 2 transitions within about 0.03 eV of the lowest. The first transition at that point whose mean Kane energy is 1 eV or more lies 0.90 eV higher.", "Some polarisation reaches 1 per μm at 4.70 eV, and at 4.79 eV all of them do, a spread of 0.09 eV. By axis, it is first reached at 4.79 eV across c and 4.70 eV along c.", "Up to 11 eV, the mean ε₂, smoothed, has a peak of 11 at 8.1 eV."], "on_the_method": {"known_error": "We have no test with 4f electrons held in the core, and in our tests on 54 other crystals with direct gaps over 1.2 eV, it missed the refractive index measured below the gap by 3% on average."}}, "run_times": {"this_property": ["Our DFT code, HSE06 single point with band energies (5 atoms, 75 k-points, bands at 3 k-points): 15 s on 16 vCPUs (AMD EPYC).", "Our DFT code, r²SCAN single point with independent-particle optics, 2 runs (5 atoms, 196 k-points): 5 s (1 k-point for the optics, 21 empty bands) and 52 s (30 empty bands) on 4 vCPUs (AMD EPYC).", "Together these used 7.8 vCPU-minutes."]}}